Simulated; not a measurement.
{"formula": "BaGa4Se7", "space_group": "Pc", "property": "the gap in a hybrid whose exact exchange follows the crystal's screening at every distance", "method": {"name": "a range-separated dielectric-dependent hybrid, starting from the crystal as relaxed in r²SCAN+rVV10", "program": "dft", "run_in": "DD-RSH-CAM with spin–orbit coupling", "in_general": "DD-RSH-CAM (Chen et al., 2018, Phys. Rev. Materials 2, 073803) has full exact exchange at short range, and at long range a share 1/ε∞, by r²SCAN. Elements beyond Ni bring spin–orbit coupling, except beside some lanthanides. Zero-point motion is omitted. On 37 semiconductors without O or Cu, at measured cells, its mean error was 0.16 eV, and plain HSE06's 0.22. Many oxides' gaps are 0.5 to 1 eV too wide. The DFT code gives the permittivity, the screening and the levels. Our own scripts fit the range, and find the band edges, taking levels between the k-mesh's points from a like hybrid of shorter range."}, "values": {"band_gap_by_DD-RSH-CAM_in_eV": 3.0, "excess_of_the_least_direct_gap_over_the_band_gap_by_DD-RSH-CAM_in_eV": 0, "electronic_permittivity_by_r²SCAN": 6.36, "inverse_range_of_the_screening_in_Å⁻¹": 1.2}, "structure": {"cell": {"a": 7.648, "b": 6.523, "c": 14.711, "beta": 121.09}, "sites": [["Ba", "2a", 0, 0.1457, 0], ["Ga", "2a", 0.0737, 0.3431, 0.3194], ["Ga", "2a", 0.3287, 0.1359, 0.8219], ["Ga", "2a", 0.558, 0.3351, 0.3059], ["Ga", "2a", 0.5669, 0.4896, 0.0471], ["Se", "2a", 0.2387, 0.3928, 0.5048], ["Se", "2a", 0.2366, 0.481, 0.7373], ["Se", "2a", 0.4673, 0.0097, 0.2231], ["Se", "2a", 0.5622, 0.1339, 0.0082], ["Se", "2a", 0.7492, 0.4696, 0.7429], ["Se", "2a", 0.7826, 0.3514, 0.4929], ["Se", "2a", 0.9968, 0.0041, 0.7672]], "relaxed_in": "r²SCAN+rVV10", "starting_structure": "a measured one from the Crystallography Open Database"}, "notes_on_the_results": {"notes": ["The DFT code calculated the crystal as relaxed in r²SCAN+rVV10, with no atom moved, and made its orbitals self-consistent in the dielectric-dependent hybrid DD-RSH-CAM. Here its share of exact exchange falls from 100% at short range to 15.7% at long range, and the rest is PBE's. The share is half way down when two electrons are 0.40 Å apart.", "The share at long range is the inverse of the electronic permittivity, which by perturbation theory in r²SCAN is 6.36, the mean of the principal values 6.20, 6.28 and 6.60.", "The inverse range, μ = 1.20 Å⁻¹, is fitted to the screening, as calculated at 1420 wavevectors in the random-phase approximation on r²SCAN's bands.", "Band gap in DD-RSH-CAM, with spin–orbit coupling: 3.00 eV, direct, at Γ. Without the coupling the band gap is 3.10 eV. The change that the coupling makes was found on a coarser k-mesh."]}, "run_times": {"this_calculation": ["r²SCAN DFPT permittivity and Born charges with their ground state (24 atoms, 24 k-points, further k-points of its own for the field's response): 6.2 min on 16 vCPUs (Intel Xeon).", "RPA@r²SCAN dielectric matrix at one q-point with its ground state (24 atoms, 2 k-points, 2,622 empty bands, 100 eV screening cutoff): 2.3 min on 16 vCPUs (AMD EPYC).", "DD-RSH-CAM single point (24 atoms, 18 k-points): 2.7 min on 32 vCPUs (Intel Xeon).", "DD-RSH-CAM single point (24 atoms, 8 k-points): 2.5 min on 16 vCPUs (AMD EPYC).", "DD-RSH-CAM's screened stand-in single point with band energies (24 atoms, 18 k-points, bands at 7 k-points): 6.0 min on 32 vCPUs (AMD EPYC).", "DD-RSH-CAM's screened stand-in single point with band energies (24 atoms, 8 k-points, bands at 6 k-points): 8.3 min on 16 vCPUs (AMD EPYC).", "r²SCAN+SOC single point with band energies (24 atoms, 12 k-points, with a search for the band edges over many further k-points): 41 s on 16 vCPUs (AMD EPYC).", "DD-RSH-CAM+SOC single point (24 atoms, 8 k-points): 13 min on 32 vCPUs (AMD EPYC).", "DD-RSH-CAM's screened stand-in+SOC single point with band energies (24 atoms, 8 k-points, bands at 1 k-point): 75 min on 8 vCPUs (AMD EPYC).", "Together these used 27 vCPU-hours."]}}